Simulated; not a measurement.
{"material": "amorphous Fe₈₃P₁₇", "nominal_atomic_percent": {"Fe": 83.0, "P": 17.0}, "how_its_cells_were_made": "The learned potential PET-OMat-S 1.0 cooled 4 melts of about 100 atoms (starting temperature 1300 to 1600 K) at 15 to 18 K/ps, with its pressure corrected to DFT's, to 45% of their starting temperature, and then to 300 K in a few ps. VASP, in r²SCAN at one k-point, with collinear spin from a ferromagnetic start, then relaxed each glass's atoms and volume at 0 K. So fast a quench leaves more disorder than a real glass has, and the composition may really crystallise or unmix.", "cell": "Number 3 of 4. One cell's values scatter about the glass's.", "atoms_in_the_cell": {"Fe": 85, "P": 18}, "structure": {"method": "A learned potential's quench, relaxed in r²SCAN by VASP.", "cubic_cell_side_angstrom": 10.718, "positions_angstrom": {"Fe": [[8.37, 5.83, 1.63], [6.49, 7.23, 0.91], [9.67, 5.44, 5.46], [1.95, 0.5, 5.18], [9.53, 3.1, 4.43], [6.7, 2.75, 4.15], [9.61, 8.9, 8.37], [4.74, 8.88, 0.12], [4.0, 4.1, 1.15], [6.3, 4.64, 1.83], [3.19, 7.36, 3.59], [1.1, 0.16, 0.45], [3.64, 1.82, 0.15], [10.15, 2.02, 10.08], [0.02, 10.14, 6.3], [1.29, 2.58, 3.51], [2.98, 10.15, 9.66], [5.43, 6.24, 3.76], [1.57, 1.74, 7.42], [3.88, 8.7, 7.44], [1.08, 6.41, 4.49], [10.47, 0.59, 3.86], [3.9, 2.4, 8.55], [5.55, 4.68, 8.08], [7.74, 0.92, 0.83], [0.98, 8.97, 3.92], [4.28, 1.4, 4.2], [1.91, 0.38, 2.69], [8.89, 9.4, 4.13], [3.44, 5.5, 5.41], [7.72, 7.3, 5.4], [5.25, 8.55, 2.69], [8.46, 3.65, 8.76], [2.12, 8.14, 5.82], [7.48, 7.82, 7.96], [5.51, 0.63, 9.96], [0.9, 3.89, 9.13], [8.04, 3.27, 0.48], [8.94, 7.65, 10.41], [4.58, 0.37, 7.32], [8.37, 0.82, 5.52], [4.11, 0.12, 1.79], [7.72, 5.23, 4.1], [3.64, 9.78, 4.08], [9.41, 10.23, 10.26], [3.46, 4.78, 9.62], [9.36, 1.25, 7.8], [8.22, 1.26, 3.08], [10.12, 2.53, 1.85], [0.62, 10.59, 8.81], [7.31, 10.53, 7.96], [10.63, 9.04, 1.82], [5.84, 3.14, 10.11], [5.77, 2.06, 1.91], [4.92, 2.99, 6.24], [7.86, 3.22, 6.26], [3.99, 6.58, 1.37], [2.65, 8.97, 1.56], [9.82, 6.14, 8.43], [6.41, 2.15, 7.9], [5.36, 7.13, 9.22], [1.27, 8.21, 8.05], [7.21, 9.2, 10.13], [10.27, 3.69, 7.17], [4.59, 3.88, 3.71], [1.41, 7.09, 2.22], [1.52, 3.14, 0.92], [9.99, 4.64, 0.06], [6.23, 0.02, 3.62], [6.11, 9.43, 5.91], [3.0, 7.54, 9.97], [8.11, 9.24, 1.84], [1.1, 4.11, 5.25], [2.48, 4.91, 2.97], [10.18, 7.75, 6.06], [0.69, 8.37, 10.35], [1.02, 5.93, 6.81], [9.71, 7.17, 3.47], [7.61, 5.66, 9.84], [10.6, 4.81, 2.84], [1.65, 5.5, 0.54], [5.61, 6.78, 6.62], [3.39, 6.45, 7.67], [2.6, 4.11, 7.37], [7.85, 5.49, 7.18]], "P": [[5.44, 5.36, 10.58], [1.76, 1.77, 9.66], [2.25, 10.18, 7.19], [7.42, 7.41, 3.09], [8.46, 9.32, 6.38], [3.3, 2.34, 2.35], [10.35, 6.68, 1.14], [6.14, 10.21, 1.28], [9.77, 0.32, 1.64], [8.26, 3.65, 2.64], [5.51, 9.36, 8.63], [1.5, 6.08, 9.02], [7.85, 1.51, 9.48], [6.03, 4.83, 5.6], [10.58, 1.74, 5.85], [2.83, 2.64, 5.57], [4.41, 7.97, 5.32], [6.12, 1.11, 5.74]]}}, "density": {"method": "The volume that VASP's r²SCAN gave after the learned potential's quench.", "known_error": "Against 31 measured amorphous metals it was 3% high on average, and its root-mean-square error in a change was 9%.", "g_per_cm3": 7.15}}